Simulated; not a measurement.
{"formula": "AlN", "space_group": "R3m", "property": "dielectric response", "method": {"name": "r²SCAN perturbation theory, at 0 K", "program": "dft", "known_error": "In our tests against measurements, in r²SCAN, electronic permittivities of main-group and closed-shell compounds were typically 4% too high (65 crystals), and static ones under 20 were 4% off (85, mostly measured at room temperature)."}, "notes": ["The indices and the reflectance, at normal incidence, hold well below the gap and above the vibrations, and the polarisability is by Clausius and Mossotti's relation. A single permittivity is a mean over directions, and the single index and the reflectance follow from the mean electronic permittivity. The principal indices are listed lowest first, and the birefringence is their spread.", "Tensors have x along a and y in the plane of a and b, and a Born tensor is that of the atom at its site's listed position, with a row for each direction of the field. An element's sites are numbered in the structure's order.", "The listed frequencies are harmonic, at Γ and transverse, with each degenerate set given once. Stability away from Γ wasn't calculated.", "The static permittivity is for a cell that keeps its shape, so it leaves out any part from a piezoelectric strain.", "The remaining notes are on the crystal's structure and ground state.", "The gap in r²SCAN is typically 20 to 30% too narrow, by our tests."], "caution": "The crystal's structure or ground state is in some doubt; see the notes after the results.", "values": {"static_permittivity": 8.08, "electronic_permittivity": 4.25, "ionic_permittivity": 3.84, "refractive_index": 2.06, "principal_refractive_indices": [2.055, 2.055, 2.073], "birefringence": 0.018, "reflectance_below_the_gap": 0.12, "electronic_polarisability_Å3_per_formula_unit": 2.59, "static_permittivity_tensor": [[7.92, 0, 0], [0, 7.92, 0], [0, 0, 8.41]], "electronic_permittivity_tensor": [[4.22, 0, 0], [0, 4.22, 0], [0, 0, 4.3]], "born_charges_e": [{"site": "Al1", "mean": 2.58, "tensor": [[2.52, 0, 0], [0, 2.52, 0], [0, 0, 2.71]]}, {"site": "Al2", "mean": 2.59, "tensor": [[2.52, 0, 0], [0, 2.52, 0], [0, 0, 2.71]]}, {"site": "Al3", "mean": 2.55, "tensor": [[2.55, 0, 0], [0, 2.55, 0], [0, 0, 2.57]]}, {"site": "Al4", "mean": 2.53, "tensor": [[2.55, 0, 0], [0, 2.55, 0], [0, 0, 2.49]]}, {"site": "Al5", "mean": 2.53, "tensor": [[2.55, 0, 0], [0, 2.55, 0], [0, 0, 2.49]]}, {"site": "N1", "mean": -2.56, "tensor": [[-2.53, 0, 0], [0, -2.53, 0], [0, 0, -2.62]]}, {"site": "N2", "mean": -2.56, "tensor": [[-2.53, 0, 0], [0, -2.53, 0], [0, 0, -2.62]]}, {"site": "N3", "mean": -2.56, "tensor": [[-2.55, 0, 0], [0, -2.55, 0], [0, 0, -2.58]]}, {"site": "N4", "mean": -2.56, "tensor": [[-2.55, 0, 0], [0, -2.55, 0], [0, 0, -2.58]]}, {"site": "N5", "mean": -2.55, "tensor": [[-2.54, 0, 0], [0, -2.54, 0], [0, 0, -2.57]]}], "infrared_active_frequencies_cm-1": [144, 148, 230, 232, 298, 303, 528, 532, 650, 656, 657, 662, 667, 669, 772, 775, 866, 873], "permittivity_that_each_adds": [0.0, 0.0, 0.0, 0.0, 0.0, 0.0, 0.03, 0.0, 1.33, 0.0, 0.05, 0.11, 0.0, 2.3, 0.0, 0.0, 0.0, 0.0], "other_optical_frequencies_cm-1": [], "highest_polar_longitudinal_frequency_cm-1": 915}, "measured": ["Measured on AlN (P63mc): electronic permittivity 4.6.", "Measured on AlN (F-43m): highest zone-centre phonon 646 cm⁻¹ (film, infrared spectroscopic ellipsometry).", "Measured on AlN (P63mc): refractive index 2.11 (at 1550 nm, 300 K).", "Measured on AlN (phase not stated): static permittivity 8.5 (ceramic, solid-phase sintered).", "Measured on AlN (wurtzite, P63mc): static permittivity 9.14.", "Measured on AlN (P63mc): static permittivity 8.9.", "Measured on AlN (hexagonal, P63mc): zone-centre LO phonon 912 cm⁻¹ (single crystal, E1, infrared spectroscopy).", "Measured on AlN (wurtzite, P63mc): zone-centre LO phonon 893 cm⁻¹ (A1)."], "structure": {"cell": {"a": 3.096, "c": 37.681}, "sites": [["Al", "3a", 0, 0, 0], ["Al", "3a", 0, 0, 0.1332], ["Al", "3a", 0, 0, 0.2664], ["Al", "3a", 0, 0, 0.5329], ["Al", "3a", 0, 0, 0.733], ["N", "3a", 0, 0, 0.0828], ["N", "3a", 0, 0, 0.216], ["N", "3a", 0, 0, 0.4828], ["N", "3a", 0, 0, 0.6829], ["N", "3a", 0, 0, 0.9496]], "relaxed_in": "r²SCAN", "starting_structure": "a calculated one from the Open Quantum Materials Database"}, "ground_state": {"method": "r²SCAN", "program": "dft", "energy_above_hull_meV_per_atom": 16, "magnetic_order": "none"}, "notes_on_the_results": {"notes": ["Of the 3.84 that the ions add to the mean permittivity, 2.30 comes from the vibration at 669 cm⁻¹ (kinetic energy 66% N and 34% Al) and 1.33 from that at 650 cm⁻¹ (65% N and 35% Al). The polar vibrations' mean frequency, weighted by what each adds and taken over inverse squares, is 662 cm⁻¹.", "The lowest optical vibration's kinetic energy is 68% Al and 32% N, and the highest one's 68% N and 32% Al.", "The remaining notes are on the crystal's structure and ground state.", "The crystal lies 16 meV per atom above another structure of this formula, a measured one (COD 9008860) in space group P6_3mc."]}, "run_times": {"this_property": ["r²SCAN DFPT Γ-point phonons, permittivity and Born charges with their ground state (10 atoms, 121 k-points, further k-points of its own for the field's response): 12 s on 16 vCPUs (AMD EPYC)."]}}